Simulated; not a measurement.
{"formula": "AgZnScCl6", "space_group": "P-31c", "property": "band gap", "method": {"name": "HSE06, without phonons or spin–orbit coupling, but for the values that name the coupling", "program": "dft"}, "values": {"band_gap_eV": 4.43, "gap_type": "indirect, but nearly direct", "valence_top_at": "M", "conduction_bottom_at": "Γ", "least_direct_gap_eV": 4.45, "least_direct_gap_at": "Γ", "band_gap_with_spin_orbit_eV": 4.4}, "structure": {"cell": {"a": 6.338, "c": 11.999}, "sites": [["Ag", "2b", 0, 0, 0], ["Zn", "2c", "1/3", "2/3", 0.25], ["Sc", "2d", "2/3", "1/3", 0.25], ["Cl", "12i", 0.0038, 0.3586, 0.1329]], "relaxed_in": "r²SCAN", "starting_structure": "a calculated one from the Alexandria database"}, "ground_state": {"method": "r²SCAN", "program": "dft", "energy_above_hull_meV_per_atom": 23, "band_gap_eV": 3.17, "magnetic_order": "none"}, "notes_on_the_results": {"notes": ["The gap with spin–orbit coupling is HSE06's, less the 0.03 eV that the coupling takes from the gap in r²SCAN on this structure."], "on_the_method": {"known_error": "In our tests on ten ionic halides to which it gave 4 to 6 eV, HSE06 was 1.1 to 2.6 eV narrower than the measured band gap."}}, "run_times": {"this_property": ["HSE06 single point with band energies (18 atoms, 18 k-points, bands at 4 k-points): 45 s on 16 vCPUs (Intel Xeon).", "r²SCAN+SOC single point with band energies (18 atoms, 32 k-points, with a search for the band edges over many further k-points): 13 s on 16 vCPUs (Intel Xeon).", "Together these used 15 vCPU-minutes.", "Of these, the runs added for a study of the band edges with spin–orbit coupling (methods run: r²SCAN+SOC) used 3.5 vCPU-minutes.", "A calculation may also rest on runs that weren't added for it."]}}